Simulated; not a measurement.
{"formula": "Rb2BeO2", "space_group": "C2/m", "property": "Bader charges", "method": {"name": "r²SCAN, with Bader's analysis of the density", "program": "our DFT code", "known_error": "In our tests on over 100 crystals, our DFT code's and VASP's mean charges of an element differed by 0.01 e in the median, and by about 0.3 e at most, in perchlorates, where our DFT code's match a calculation with all the electrons."}, "notes": ["Sites are numbered by element in the order of the structure's list, and are given only where an element's atoms differ by 0.05 e or more.", "A Bader charge is not an oxidation state: in a salt it's usually smaller, and in an alloy it also counts how the atoms share the space.", "Our own script averages the atoms' charges, and gives any maximum of the density on a bond between two like atoms of a non-metal or metalloid to those atoms.", "The remaining notes are on the crystal's structure and ground state.", "The gap in r²SCAN is typically 20 to 30% too narrow, by our tests."], "values": {"mean_charges_e": {"Rb": 0.82, "Be": 1.72, "O": -1.68}, "charges_of_unlike_sites_e": {"O1": -1.72, "O2": -1.64}, "mean_basin_volumes_Å3": {"Rb": 27.6, "Be": 1.7, "O": 20.9}}, "structure": {"cell": {"a": 11.849, "b": 5.505, "c": 8.414, "beta": 133.51}, "sites": [["Rb", "4i", 0.1226, 0, 0.4498], ["Rb", "4i", 0.279, 0, 0.1856], ["Be", "4i", 0.4705, 0, 0.8543], ["O", "4i", 0.3618, 0, 0.9046], ["O", "4i", 0.4227, 0, 0.6369]], "relaxed_in": "r²SCAN", "starting_structure": "a calculated one from the Open Quantum Materials Database"}, "ground_state": {"method": "r²SCAN", "program": "our DFT code", "energy_above_hull_meV_per_atom": 13, "magnetic_order": "none"}, "notes_on_the_results": {"notes": ["The remaining notes are on the crystal's structure and ground state.", "The crystal lies 13 meV per atom above another structure of this formula, one built by analogy with a form of K₂BeO₂, in space group P2_1/c."]}, "run_times": {"this_property": ["Our DFT code, r²SCAN single point with Bader charges (10 atoms, 245 k-points): 30 s on 4 vCPUs (Intel Xeon)."]}}